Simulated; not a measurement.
{"formula": "K2VF5·H2O", "space_group": "C2/c", "property": "phonon spectrum", "method": {"name": "harmonic phonons by finite displacements in r²SCAN+U", "program": "Our DFT code for the forces and phonopy 4.13 for the interpolation, with our own scripts for the force constants and sums", "known_error": "In our tests of r²SCAN, 11 of 136 crystals with a measured structure had an imaginary mode, and in 7 crystals whose lowest mode was at 20i to 73i cm⁻¹, VASP's lay within 9 cm⁻¹ of it."}, "notes": ["The force constants are from frozen waves at 6 distinct wavevectors, on a superlattice that is at least 12 Å across.", "The LO–TO splitting is from Born charges and ε∞ found by perturbation theory in our DFT code with PBEsol+U, on the crystal as relaxed in PBEsol+U, with a U of 2.4 eV on V, so the longitudinal modes and the highest frequency are less sure than the rest.", "The optical frequencies at Γ are without the shift of the longitudinal modes.", "The zone's boundary is listed only where a wave doubles the cell.", "The dispersion's lines are in the reciprocal axes of the conventional cell, and run from Γ up to the wave that doubles the primitive cell. A point with * is interpolated, which is least sure for the lowest branches, and can make a real mode imaginary. At ζ = 0 the longitudinal modes have their shift for that direction.", "A negative frequency is an imaginary one.", "Wavevectors q are in the reciprocal axes of the conventional cell.", "The remaining notes are on the crystal's structure and ground state.", "In our tests on five chlorides and bromides, the gap in r²SCAN with a U was up to 1.5 eV too narrow. We have tested no fluoride, whose gap may be several eV too narrow.", "r²SCAN+U can choose the wrong magnetic order, or give one to a crystal that really has none."], "caution": "Some of these results are doubtful; see the notes after them.", "structure": {"cell": {"a": 9.617, "b": 7.991, "c": 7.845, "beta": 98.14}, "sites": [["K", "8f", 0.1994, 0.0047, 0.0367], ["V", "4e", 0, 0.2977, 0.25], ["O", "4e", 0, 0.5587, 0.25], ["H", "8f", 0.0297, 0.3729, 0.6574], ["F", "4e", 0, 0.0501, 0.25], ["F", "8f", 0.0807, 0.2958, 0.4893], ["F", "8f", 0.1846, 0.3036, 0.1865]], "relaxed_in": "r²SCAN+U (U = 1 eV on V)", "starting_structure": "a measured one from the Crystallography Open Database"}, "values": {"has_imaginary_modes": true, "most_imaginary_frequency_cm-1": -38, "most_imaginary_at": "Γ", "highest_frequency_cm-1": 3426, "optical_frequencies_at_gamma_cm-1": [-38, 22, 72, 89, 97, 104, 109, 112, 118, 123, 125, 132, 134, 139, 142, 146, 149, 153, 154, 161, 164, 168, 177, 190, 213, 214, 216, 228, 231, 239, 245, 262, 267, 267, 274, 277, 295, 338, 344, 389, 400, 425, 441, 475, 487, 493, 499, 515, 520, 526, 529, 681, 695, 809, 811, 814, 845, 1610, 1618, 3316, 3346, 3349, 3354], "highest_longitudinal_frequency_at_gamma_cm-1": 3426, "frequencies_at_zone_boundary_cm-1": {"q = (0, 0, 1/2)": [-24, -24, 50, 50, 57, 57, 95, 95, 98, 98, 114, 114, 121, 121, 132, 132, 146, 146, 147, 147, 159, 159, 164, 164, 183, 183, 212, 212, 218, 218, 230, 230, 250, 250, 265, 265, 274, 274, 290, 290, 329, 329, 406, 406, 422, 422, 481, 481, 515, 515, 522, 522, 551, 551, 697, 697, 809, 809, 838, 838, 1613, 1613, 3322, 3322, 3392, 3392], "q = (1, 0, 0)": [-18, 37, 60, 69, 69, 79, 80, 91, 93, 105, 108, 112, 116, 117, 119, 135, 139, 140, 142, 145, 151, 155, 169, 171, 174, 186, 195, 214, 214, 220, 220, 230, 237, 241, 265, 266, 270, 279, 287, 301, 335, 344, 388, 410, 428, 445, 477, 483, 496, 502, 518, 529, 531, 539, 685, 713, 809, 813, 813, 843, 1610, 1619, 3316, 3349, 3350, 3352], "q = (1/2, 1/2, 1/2)": [-15, 24, 46, 60, 62, 69, 84, 85, 96, 113, 116, 118, 121, 126, 128, 131, 132, 139, 142, 151, 154, 160, 166, 168, 173, 179, 205, 210, 215, 223, 229, 238, 250, 253, 261, 262, 270, 272, 290, 298, 321, 335, 412, 412, 417, 426, 465, 467, 508, 508, 524, 525, 552, 566, 686, 704, 804, 804, 836, 836, 1612, 1612, 3322, 3323, 3367, 3387], "q = (1/2, 1/2, 0)": [-8, 23, 54, 62, 65, 66, 89, 93, 95, 100, 110, 115, 119, 121, 126, 130, 132, 139, 141, 144, 151, 157, 160, 166, 178, 185, 201, 212, 212, 219, 228, 232, 245, 246, 260, 261, 273, 274, 282, 301, 339, 343, 397, 407, 428, 430, 481, 490, 496, 497, 524, 526, 541, 547, 692, 697, 811, 812, 812, 843, 1608, 1619, 3316, 3346, 3351, 3361], "q = (1, 0, 1/2)": [26, 26, 66, 66, 82, 82, 84, 84, 108, 108, 112, 112, 118, 118, 121, 121, 134, 134, 148, 148, 152, 152, 166, 166, 183, 183, 208, 208, 220, 220, 227, 227, 250, 250, 263, 263, 279, 279, 288, 288, 327, 327, 406, 406, 423, 423, 482, 482, 515, 515, 526, 526, 535, 535, 699, 699, 802, 802, 836, 836, 1613, 1613, 3322, 3322, 3372, 3372]}, "dispersion_cm-1": {"(ζ, 0, 0)": {"ζ = 0": [-38, 0, 0, 0, 34, 72, 89, 97, 104, 109, 112, 118, 123, 126, 132, 134, 142, 146, 148, 149, 153, 161, 163, 168, 177, 189, 190, 213, 214, 216, 228, 231, 240, 245, 262, 267, 272, 274, 277, 295, 342, 344, 389, 400, 425, 441, 475, 492, 493, 499, 520, 526, 529, 571, 695, 712, 811, 814, 814, 845, 1610, 1618, 3316, 3349, 3350, 3354], "ζ = 1/2*": [-27, 34, 38, 38, 62, 76, 82, 95, 102, 103, 110, 112, 120, 125, 127, 131, 139, 141, 145, 148, 150, 155, 167, 173, 179, 181, 194, 213, 214, 218, 227, 230, 238, 243, 262, 265, 273, 275, 284, 297, 340, 343, 388, 404, 433, 434, 476, 492, 495, 498, 521, 527, 533, 556, 688, 712, 812, 812, 814, 844, 1610, 1618, 3315, 3350, 3351, 3352], "ζ = 1": [-18, 37, 60, 69, 69, 79, 80, 91, 93, 105, 108, 112, 116, 117, 119, 135, 139, 140, 142, 145, 151, 155, 169, 171, 174, 186, 195, 214, 214, 220, 220, 230, 237, 241, 265, 266, 270, 279, 287, 301, 335, 344, 388, 410, 428, 445, 477, 483, 496, 502, 518, 529, 531, 539, 685, 713, 809, 813, 813, 843, 1610, 1619, 3316, 3349, 3350, 3352]}, "(0, ζ, 0)": {"ζ = 0": [-38, 0, 0, 0, 22, 72, 89, 97, 104, 109, 112, 118, 123, 125, 132, 134, 139, 142, 147, 149, 153, 154, 161, 164, 177, 190, 195, 213, 214, 216, 228, 231, 239, 245, 262, 267, 268, 274, 277, 311, 338, 344, 389, 402, 425, 452, 487, 493, 499, 507, 515, 520, 526, 537, 681, 695, 809, 811, 814, 845, 1612, 1618, 3316, 3346, 3354, 3373], "ζ = 1/2*": [-14, 17, 48, 55, 68, 83, 85, 93, 96, 97, 110, 113, 118, 123, 124, 127, 130, 137, 141, 147, 150, 157, 161, 167, 179, 195, 198, 211, 213, 220, 223, 231, 243, 248, 261, 262, 268, 276, 280, 308, 336, 344, 397, 408, 427, 435, 484, 489, 498, 508, 517, 526, 530, 538, 685, 702, 810, 811, 813, 843, 1608, 1619, 3316, 3348, 3352, 3362], "ζ = 1": [-18, 37, 60, 69, 69, 79, 80, 91, 93, 105, 108, 112, 116, 117, 119, 135, 139, 140, 142, 145, 151, 155, 169, 171, 174, 186, 195, 214, 214, 220, 220, 230, 237, 241, 265, 266, 270, 279, 287, 301, 335, 344, 388, 410, 428, 445, 477, 483, 496, 502, 518, 529, 531, 539, 685, 713, 809, 813, 813, 843, 1610, 1619, 3316, 3349, 3350, 3352]}, "(0, 0, ζ)": {"ζ = 0": [-38, 0, 0, 0, 29, 72, 89, 97, 104, 109, 112, 118, 123, 132, 134, 138, 142, 142, 146, 149, 153, 159, 161, 165, 168, 177, 190, 213, 216, 222, 228, 233, 245, 261, 262, 267, 269, 274, 277, 295, 344, 356, 389, 400, 425, 441, 475, 493, 499, 510, 520, 526, 529, 566, 695, 698, 811, 814, 821, 845, 1610, 1618, 3316, 3349, 3354, 3417], "ζ = 1/4*": [-35, 9, 26, 34, 49, 68, 79, 98, 100, 112, 117, 119, 119, 124, 129, 138, 143, 146, 146, 149, 154, 159, 164, 167, 172, 182, 198, 213, 215, 222, 229, 233, 247, 257, 264, 267, 269, 276, 280, 294, 336, 344, 396, 404, 424, 431, 475, 489, 507, 513, 520, 525, 536, 563, 695, 698, 808, 813, 828, 844, 1611, 1616, 3317, 3334, 3371, 3410], "ζ = 1/2": [-24, -24, 50, 50, 57, 57, 95, 95, 98, 98, 114, 114, 121, 121, 132, 132, 146, 146, 147, 147, 159, 159, 164, 164, 183, 183, 212, 212, 218, 218, 230, 230, 250, 250, 265, 265, 274, 274, 290, 290, 329, 329, 406, 406, 422, 422, 481, 481, 515, 515, 522, 522, 551, 551, 697, 697, 809, 809, 838, 838, 1613, 1613, 3322, 3322, 3392, 3392]}}, "density_of_states": {"bin_width_cm-1": 200, "percent_of_modes": [39, 25, 17, 3, 6, 0, 0, 0, 3, 0, 0, 0, 0, 0, 0, 0, 6, 0], "percent_imaginary": 1.2}, "mean_frequency_cm-1": null, "zero_point_energy_meV_per_atom": null, "vibrational_entropy_J_per_K_mol_atoms": null, "isochoric_heat_capacity_J_per_K_mol_atoms": null}, "ground_state": {"method": "r²SCAN+U", "program": "our DFT code", "energy_above_hull_meV_per_atom": 0, "magnetic_order": "ferromagnetic", "kind_of_order_is_decided_in_this_method": false}, "notes_on_the_results": {"notes": ["There are imaginary modes at 5 of the 6 wavevectors that were calculated. The lowest calculated mode is 38i cm⁻¹ at Γ. It has 63% of its kinetic energy on O, 20% on F and 11% on V. O moves furthest. So the crystal would distort at 0 K, unless zero-point motion prevents it. Heat can make such a structure stable, which harmonic phonons can't show.", "The sums over the modes don't count as values, since they need every mode to be real. With every imaginary mode, which is 1.2% of all, taken as a real one of the same size, the sums over the zone give a mean frequency of 517 cm⁻¹, a zero-point energy of 96.2 meV per atom, and at 298 K an entropy of 24.3 and a heat capacity of 18.6 J/(K·mol of atoms). The lowest gap in the spectrum runs from 311 to 320 cm⁻¹.", "The forces are those of its calculated ferromagnetic order at 0 K.", "The remaining notes are on the crystal's structure and ground state.", "The magnetic order is undecided, since the lowest states are too close to rank with confidence."]}, "run_times": {"this_property": ["Our DFT code, r²SCAN+U single point, 155 runs (spin-polarised): from 19 s (22 atoms, 96 k-points) to 3.5 min (44 atoms, 48 k-points) on 16 vCPUs, summing to 4.2 h.", "Our DFT code, PBEsol+U single point, 4 runs (22 atoms, spin-polarised): from 12 s (18 k-points, light settings) to 16 s (32 k-points) on 4 vCPUs (AMD EPYC), summing to 56 s.", "Our DFT code, PBEsol+U single point (22 atoms, 147 k-points, spin-polarised): 14 s on 16 vCPUs (AMD EPYC).", "Our DFT code, PBEsol+U search for the lowest filling of the orbitals, 2 runs (22 atoms, 8 k-points, spin-polarised, light settings): 8 to 66 s each on 4 vCPUs (AMD EPYC).", "Our DFT code, PBEsol+U relaxation (22 atoms, 32 k-points, spin-polarised, 7 steps): 9 s on 16 vCPUs (AMD EPYC).", "Our DFT code, PBEsol+U single point with band energies, 2 runs (22 atoms, 147 k-points, spin-polarised): 18 s (bands at 13 k-points) and 25 s (bands at 86 k-points) on 16 vCPUs (AMD EPYC).", "Our DFT code, PBEsol+U DFPT permittivity and Born charges with their ground state (22 atoms, 60 k-points, 60-point k-mesh for the field's response in a reduced basis, spin-polarised): 3.8 min on 16 vCPUs (AMD EPYC).", "phonopy, phonon spectrum and thermal properties from given force constants (22 atoms): 9 s on 4 vCPUs (AMD EPYC).", "phonopy, phonon density of states from given force constants (22 atoms): 4 s on 4 vCPUs (AMD EPYC).", "phonopy, phonon dispersion from given force constants (22 atoms): 3 s on 4 vCPUs (AMD EPYC).", "Together these used 68 vCPU-hours."]}}